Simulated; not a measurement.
{"series": "HfO2 with n N on anion sites and n F on anion sites, in a cell of 32 formula units, stress-free", "what_changes": "the number n", "about": "These values are gathered from the members' own records, and the series may have further members that aren't given here. A pair of members is compared in the methods that have both. The methods disagree on it if two put it in opposite orders, each by more than any stated margin, and it's otherwise too close to tell if one is within that margin. Signs are counted likewise. A percentage is null where the mean size is within the margin. Agreement between methods doesn't show that they're right.", "quantities": [{"quantity": "the monoclinic (P2₁/c) phase's energy over the polar phase's, in meV per formula unit", "methods_and_checks": ["DFT, from structures that the learned potential PET-MAD proposed. Each semilocal functional has its own relaxations, and any other method is a single point on those of r²SCAN+rVV10. The nearest checks against measurements follow, for r²SCAN+rVV10. The tetragonal phase's energy over the monoclinic's at 0 K, against the heats of that change in hot HfO2 and ZrO2: 28% too high on 2 values (mark 30%); the change is 98% off. This missed our marks. Whether the dopants with which one lab found a high remanent polarisation (Y, La, Sr, Ba, Nd, Sm and Er) favour polar over monoclinic HfO2, at 6.25%, more than those with a low one (Al, Ga, In, Mg, Co and Ni): 42 of 42 pairs go the right way. This met our marks. The order within either group wasn't tested. Which way HfO2's phases move with more Y, Sr, Ba, Mg or Ce, against experiment: 5 of 6 go the right way. This met our marks. The wrong one is Mg's."], "members": [{"member": "n = 0 (Hf32O64)", "r²SCAN+rVV10": -44.2, "r²SCAN": -61.7, "PBEsol": -60.8, "LDA": -49.6, "HSE06": -69.3, "RPA@r²SCAN": -45.1}, {"member": "n = 1 (Hf32O62NF)", "r²SCAN+rVV10": -47.4, "r²SCAN": -65.0, "PBEsol": -63.8, "LDA": -52.8, "HSE06": -73.0}, {"member": "n = 2 (Hf32O60N2F2)", "r²SCAN+rVV10": -51.4, "r²SCAN": -68.6, "PBEsol": -67.2, "LDA": -56.8, "HSE06": -76.9}], "agreement": {"margin": 2.0, "all methods": {"on_each_member's_sign": {"agree": 3, "disagree": 0}, "on_each_pair's_order": {"agree": 3, "disagree": 0}}, "r²SCAN against r²SCAN+rVV10": {"on_each_member's_sign": {"agree": 3, "disagree": 0}, "on_each_pair's_order": {"agree": 3, "disagree": 0}, "mean_difference": -17.4, "mean_absolute_difference_as_percent_of_the_mean_size": 36.6, "mean_absolute_difference_in_changes_between_members_as_percent_of_their_mean_size": 5.6}, "PBEsol against r²SCAN+rVV10": {"on_each_member's_sign": {"agree": 3, "disagree": 0}, "on_each_pair's_order": {"agree": 3, "disagree": 0}, "mean_difference": -16.3, "mean_absolute_difference_as_percent_of_the_mean_size": 34.1, "mean_absolute_difference_in_changes_between_members_as_percent_of_their_mean_size": 11.1}, "LDA against r²SCAN+rVV10": {"on_each_member's_sign": {"agree": 3, "disagree": 0}, "on_each_pair's_order": {"agree": 3, "disagree": 0}, "mean_difference": -5.4, "mean_absolute_difference_as_percent_of_the_mean_size": 11.3, "mean_absolute_difference_in_changes_between_members_as_percent_of_their_mean_size": 0.0}, "HSE06 against r²SCAN+rVV10": {"on_each_member's_sign": {"agree": 3, "disagree": 0}, "on_each_pair's_order": {"agree": 3, "disagree": 0}, "mean_difference": -25.4, "mean_absolute_difference_as_percent_of_the_mean_size": 53.3, "mean_absolute_difference_in_changes_between_members_as_percent_of_their_mean_size": 6.9}}}, {"quantity": "the tetragonal (P4₂/nmc) phase's energy over the polar phase's, in meV per formula unit", "methods_and_checks": ["DFT, from structures that the learned potential PET-MAD proposed. Each semilocal functional has its own relaxations, and any other method is a single point on those of r²SCAN+rVV10. The nearest checks against measurements follow, for r²SCAN+rVV10. The tetragonal phase's energy over the monoclinic's at 0 K, against the heats of that change in hot HfO2 and ZrO2: 28% too high on 2 values (mark 30%); the change is 98% off. This missed our marks. Whether the dopants with which one lab found a high remanent polarisation (Y, La, Sr, Ba, Nd, Sm and Er) favour polar over monoclinic HfO2, at 6.25%, more than those with a low one (Al, Ga, In, Mg, Co and Ni): 42 of 42 pairs go the right way. This met our marks. The order within either group wasn't tested. Which way HfO2's phases move with more Y, Sr, Ba, Mg or Ce, against experiment: 5 of 6 go the right way. This met our marks. The wrong one is Mg's."], "members": [{"member": "n = 0 (Hf32O64)", "r²SCAN+rVV10": 81.3, "r²SCAN": 82.7, "PBEsol": 75.3, "LDA": 68.3, "HSE06": 77.2, "RPA@r²SCAN": 74.4}, {"member": "n = 1 (Hf32O62NF)", "note": "Its own record lists a doubt. Of the Hf and Zr that could have eight bonds in the tetragonal cell, fewer keep them in PBEsol (41%) than in r²SCAN+rVV10 (97%). So that cell has distorted there, and part of the difference between the functionals is one of structure. In r²SCAN, the tetragonal phase distorted past our own limits for counting it as that phase.", "r²SCAN+rVV10": 85.0, "LDA": 72.6, "HSE06": 81.5}, {"member": "n = 2 (Hf32O60N2F2)", "note": "Its own record lists a doubt. The cell that is listed as tetragonal is so only on average. It has distorted with the cell's own period, and only 47% of the Hf and Zr that could have eight bonds keep them. An undistorted tetragonal phase would lie higher.", "r²SCAN+rVV10": 67.1, "r²SCAN": 65.5, "PBEsol": 59.6, "LDA": 57.4, "HSE06": 60.6}]}, {"quantity": "the polar phase's gap, in eV", "methods_and_checks": ["DFT, from structures that the learned potential PET-MAD proposed. Each semilocal functional has its own relaxations, and any other method is a single point on those of r²SCAN+rVV10. The gap counts a defect's level. The nearest checks against measurements follow. The HSE06 gap, against a film of Hf0.5Zr0.5O2: 6% too high on 1 value (mark 10%). This met our marks."], "members": [{"member": "n = 0 (Hf32O64)", "r²SCAN+rVV10": 4.98, "r²SCAN": 4.98, "PBEsol": 4.38, "LDA": 4.37, "HSE06": 6.14, "G₀W₀@r²SCAN": 6.47}, {"member": "n = 1 (Hf32O62NF)", "r²SCAN+rVV10": 4.61, "r²SCAN": 4.65, "PBEsol": 4.09, "LDA": 4.04, "HSE06": 5.67}, {"member": "n = 2 (Hf32O60N2F2)", "r²SCAN+rVV10": 4.61, "r²SCAN": 4.64, "PBEsol": 4.1, "LDA": 4.05, "HSE06": 5.66}], "agreement": {"margin": 0.03, "all methods": {"on_each_member's_sign": {"agree": 3, "disagree": 0}, "on_each_pair's_order": {"agree": 2, "disagree": 0, "too_close_to_tell": 1}}, "r²SCAN against r²SCAN+rVV10": {"on_each_member's_sign": {"agree": 3, "disagree": 0}, "on_each_pair's_order": {"agree": 2, "disagree": 0, "too_close_to_tell": 1}, "mean_difference": 0.0233, "mean_absolute_difference_as_percent_of_the_mean_size": 0.5, "mean_absolute_difference_in_changes_between_members_as_percent_of_their_mean_size": 10.8}, "PBEsol against r²SCAN+rVV10": {"on_each_member's_sign": {"agree": 3, "disagree": 0}, "on_each_pair's_order": {"agree": 2, "disagree": 0, "too_close_to_tell": 1}, "mean_difference": -0.543, "mean_absolute_difference_as_percent_of_the_mean_size": 11.5, "mean_absolute_difference_in_changes_between_members_as_percent_of_their_mean_size": 24.3}, "LDA against r²SCAN+rVV10": {"on_each_member's_sign": {"agree": 3, "disagree": 0}, "on_each_pair's_order": {"agree": 2, "disagree": 0, "too_close_to_tell": 1}, "mean_difference": -0.58, "mean_absolute_difference_as_percent_of_the_mean_size": 12.3, "mean_absolute_difference_in_changes_between_members_as_percent_of_their_mean_size": 13.5}, "HSE06 against r²SCAN+rVV10": {"on_each_member's_sign": {"agree": 3, "disagree": 0}, "on_each_pair's_order": {"agree": 2, "disagree": 0, "too_close_to_tell": 1}, "mean_difference": 1.09, "mean_absolute_difference_as_percent_of_the_mean_size": 23.0, "mean_absolute_difference_in_changes_between_members_as_percent_of_their_mean_size": 29.7}}}, {"quantity": "the barrier to uniform reversal by the tetragonal structure, in meV per formula unit", "methods_and_checks": ["DFT, from structures that the learned potential PET-MAD proposed. Each semilocal functional has its own relaxations, and any other method is a single point on those of r²SCAN+rVV10. A barrier is its top over the starting state, so it leaves out the larger climb from any lower structure on the way. Barriers have no measured values. The nearest checks against measurements follow, for r²SCAN+rVV10. The steepest slope of a uniform reversal's energy against its polarisation, on the route where it's least, against the coercive fields along c of (111) HfO2 films with Ce, Y or Zr: 7.7 times as large on 5 values (mark 50%). This missed our marks. Films switch by nuclei and moving walls."], "members": [{"member": "n = 0 (Hf32O64)", "r²SCAN+rVV10": 85.6, "r²SCAN": 84.6, "PBEsol": 79.8, "LDA": 78.9, "HSE06": 80.2, "RPA@r²SCAN": 83.9}, {"member": "n = 1 (Hf32O62NF)", "r²SCAN+rVV10": 86.1, "r²SCAN": 86.0, "PBEsol": 80.4, "LDA": 78.2, "HSE06": 81.4}, {"member": "n = 2 (Hf32O60N2F2)", "r²SCAN+rVV10": 87.1, "r²SCAN": 84.8, "PBEsol": 81.5, "LDA": 81.7, "HSE06": 81.6}], "agreement": {"margin": 2.0, "all methods": {"on_each_member's_sign": {"agree": 3, "disagree": 0}, "on_each_pair's_order": {"agree": 0, "disagree": 0, "too_close_to_tell": 3}}, "r²SCAN against r²SCAN+rVV10": {"on_each_member's_sign": {"agree": 3, "disagree": 0}, "on_each_pair's_order": {"agree": 0, "disagree": 0, "too_close_to_tell": 3}, "mean_difference": -1.13, "mean_absolute_difference_as_percent_of_the_mean_size": 1.3, "mean_absolute_difference_in_changes_between_members_as_percent_of_their_mean_size": null}, "PBEsol against r²SCAN+rVV10": {"on_each_member's_sign": {"agree": 3, "disagree": 0}, "on_each_pair's_order": {"agree": 0, "disagree": 0, "too_close_to_tell": 3}, "mean_difference": -5.7, "mean_absolute_difference_as_percent_of_the_mean_size": 6.6, "mean_absolute_difference_in_changes_between_members_as_percent_of_their_mean_size": null}, "LDA against r²SCAN+rVV10": {"on_each_member's_sign": {"agree": 3, "disagree": 0}, "on_each_pair's_order": {"agree": 0, "disagree": 0, "too_close_to_tell": 3}, "mean_difference": -6.67, "mean_absolute_difference_as_percent_of_the_mean_size": 7.7, "mean_absolute_difference_in_changes_between_members_as_percent_of_their_mean_size": null}, "HSE06 against r²SCAN+rVV10": {"on_each_member's_sign": {"agree": 3, "disagree": 0}, "on_each_pair's_order": {"agree": 0, "disagree": 0, "too_close_to_tell": 3}, "mean_difference": -5.2, "mean_absolute_difference_as_percent_of_the_mean_size": 6.0, "mean_absolute_difference_in_changes_between_members_as_percent_of_their_mean_size": null}}}, {"quantity": "the barrier to uniform reversal across the cation planes, in meV per formula unit", "methods_and_checks": ["DFT, from structures that the learned potential PET-MAD proposed. Each semilocal functional has its own relaxations, and any other method is a single point on those of r²SCAN+rVV10. A barrier is its top over the starting state, so it leaves out the larger climb from any lower structure on the way. Barriers have no measured values. The nearest checks against measurements follow, for r²SCAN+rVV10. The steepest slope of a uniform reversal's energy against its polarisation, on the route where it's least, against the coercive fields along c of (111) HfO2 films with Ce, Y or Zr: 7.7 times as large on 5 values (mark 50%). This missed our marks. Films switch by nuclei and moving walls."], "members": [{"member": "n = 0 (Hf32O64)", "r²SCAN+rVV10": 167.7, "r²SCAN": 182.0, "PBEsol": 170.5, "LDA": 166.2, "HSE06": 200.1, "RPA@r²SCAN": 180.2}, {"member": "n = 1 (Hf32O62NF)", "r²SCAN+rVV10": 163.7, "r²SCAN": 176.3, "PBEsol": 162.6, "LDA": 159.6, "HSE06": 191.9}, {"member": "n = 2 (Hf32O60N2F2)", "r²SCAN+rVV10": 165.3, "r²SCAN": 176.8, "PBEsol": 163.6, "LDA": 161.7, "HSE06": 191.9}], "agreement": {"margin": 2.0, "all methods": {"on_each_member's_sign": {"agree": 3, "disagree": 0}, "on_each_pair's_order": {"agree": 2, "disagree": 0, "too_close_to_tell": 1}}, "r²SCAN against r²SCAN+rVV10": {"on_each_member's_sign": {"agree": 3, "disagree": 0}, "on_each_pair's_order": {"agree": 2, "disagree": 0, "too_close_to_tell": 1}, "mean_difference": 12.8, "mean_absolute_difference_as_percent_of_the_mean_size": 7.7, "mean_absolute_difference_in_changes_between_members_as_percent_of_their_mean_size": 70.0}, "PBEsol against r²SCAN+rVV10": {"on_each_member's_sign": {"agree": 3, "disagree": 0}, "on_each_pair's_order": {"agree": 2, "disagree": 0, "too_close_to_tell": 1}, "mean_difference": 0.0, "mean_absolute_difference_as_percent_of_the_mean_size": 1.1, "mean_absolute_difference_in_changes_between_members_as_percent_of_their_mean_size": 112.5}, "LDA against r²SCAN+rVV10": {"on_each_member's_sign": {"agree": 3, "disagree": 0}, "on_each_pair's_order": {"agree": 2, "disagree": 0, "too_close_to_tell": 1}, "mean_difference": -3.07, "mean_absolute_difference_as_percent_of_the_mean_size": 1.9, "mean_absolute_difference_in_changes_between_members_as_percent_of_their_mean_size": 65.0}, "HSE06 against r²SCAN+rVV10": {"on_each_member's_sign": {"agree": 3, "disagree": 0}, "on_each_pair's_order": {"agree": 2, "disagree": 0, "too_close_to_tell": 1}, "mean_difference": 29.1, "mean_absolute_difference_as_percent_of_the_mean_size": 17.6, "mean_absolute_difference_in_changes_between_members_as_percent_of_their_mean_size": 145.0}}}, {"quantity": "the barrier on the lowest free path found, in meV per formula unit", "methods_and_checks": ["DFT, from structures that the learned potential PET-MAD proposed. Each semilocal functional has its own relaxations, and any other method is a single point on those of r²SCAN+rVV10. A barrier is its top over the starting state, so it leaves out the larger climb from any lower structure on the way. On a free path the rows of atoms needn't reverse in step, so its barrier depends on the cell's size. The main method is r²SCAN+rVV10. The other methods have only the saddle that is highest in the main one. Barriers have no measured values. The nearest checks against measurements follow, for r²SCAN+rVV10. The steepest slope of a uniform reversal's energy against its polarisation, on the route where it's least, against the coercive fields along c of (111) HfO2 films with Ce, Y or Zr: 7.7 times as large on 5 values (mark 50%). This missed our marks. Films switch by nuclei and moving walls."], "members": [{"member": "n = 0 (Hf32O64)", "r²SCAN+rVV10": 60.9, "r²SCAN": 65.4, "PBEsol": 60.0, "LDA": 59.7}, {"member": "n = 1 (Hf32O62NF)", "r²SCAN+rVV10": 58.9, "r²SCAN": 63.1, "PBEsol": 57.6, "LDA": 57.5, "HSE06": 68.7}, {"member": "n = 2 (Hf32O60N2F2)", "r²SCAN+rVV10": 62.8, "r²SCAN": 66.2, "PBEsol": 60.9, "LDA": 61.4, "HSE06": 70.8}]}, {"quantity": "the polarisation that reverses by the tetragonal structure, in μC/cm²", "methods_and_checks": ["DFT, from structures that the learned potential PET-MAD proposed. Each semilocal functional has its own relaxations, and any other method is a single point on those of r²SCAN+rVV10. The nearest checks against measurements follow, for r²SCAN+rVV10. The polarisation by the tetragonal route, against spontaneous ones inferred from Y-doped HfO2 films: 12% off on 3 values (mark 20%). This met our marks. That polarisation, against √3 times the remanent one of (111) HfO2 films with Ce, Y or Zr: 2.1 times as large on 5 values (mark 20%); the changes are 46% off; 2 of 2 go the right way. This missed our marks. A remanent value counts only the part of a film that is polar and switches."], "members": [{"member": "n = 0 (Hf32O64)", "r²SCAN+rVV10": 53.9, "r²SCAN": 52.2, "PBEsol": 54.4, "LDA": 56.9}, {"member": "n = 1 (Hf32O62NF)", "r²SCAN+rVV10": 52.2, "r²SCAN": 50.6, "PBEsol": 52.7, "LDA": 55.1}, {"member": "n = 2 (Hf32O60N2F2)", "r²SCAN+rVV10": 50.9, "r²SCAN": 49.5, "PBEsol": 51.5, "LDA": 53.7}], "agreement": {"margin": 0.3, "all methods": {"on_each_member's_sign": {"agree": 3, "disagree": 0}, "on_each_pair's_order": {"agree": 3, "disagree": 0}}, "r²SCAN against r²SCAN+rVV10": {"on_each_member's_sign": {"agree": 3, "disagree": 0}, "on_each_pair's_order": {"agree": 3, "disagree": 0}, "mean_difference": -1.57, "mean_absolute_difference_as_percent_of_the_mean_size": 3.0, "mean_absolute_difference_in_changes_between_members_as_percent_of_their_mean_size": 10.0}, "PBEsol against r²SCAN+rVV10": {"on_each_member's_sign": {"agree": 3, "disagree": 0}, "on_each_pair's_order": {"agree": 3, "disagree": 0}, "mean_difference": 0.533, "mean_absolute_difference_as_percent_of_the_mean_size": 1.0, "mean_absolute_difference_in_changes_between_members_as_percent_of_their_mean_size": 3.3}, "LDA against r²SCAN+rVV10": {"on_each_member's_sign": {"agree": 3, "disagree": 0}, "on_each_pair's_order": {"agree": 3, "disagree": 0}, "mean_difference": 2.9, "mean_absolute_difference_as_percent_of_the_mean_size": 5.5, "mean_absolute_difference_in_changes_between_members_as_percent_of_their_mean_size": 6.7}}}, {"quantity": "the polarisation that reverses across the cation planes, in μC/cm²", "methods_and_checks": ["DFT, from structures that the learned potential PET-MAD proposed. Each semilocal functional has its own relaxations, and any other method is a single point on those of r²SCAN+rVV10. The nearest checks against measurements follow, for r²SCAN+rVV10. The polarisation by the tetragonal route, against spontaneous ones inferred from Y-doped HfO2 films: 12% off on 3 values (mark 20%). This met our marks. That polarisation, against √3 times the remanent one of (111) HfO2 films with Ce, Y or Zr: 2.1 times as large on 5 values (mark 20%); the changes are 46% off; 2 of 2 go the right way. This missed our marks. A remanent value counts only the part of a film that is polar and switches."], "members": [{"member": "n = 0 (Hf32O64)", "r²SCAN+rVV10": 68.2, "r²SCAN": 69.3, "PBEsol": 67.7, "LDA": 67.4}, {"member": "n = 1 (Hf32O62NF)", "r²SCAN+rVV10": 67.3, "r²SCAN": 68.5, "PBEsol": 67.0, "LDA": 66.8}, {"member": "n = 2 (Hf32O60N2F2)", "r²SCAN+rVV10": 67.0, "r²SCAN": 67.9, "PBEsol": 66.5, "LDA": 66.4}], "agreement": {"margin": 0.3, "all methods": {"on_each_member's_sign": {"agree": 3, "disagree": 0}, "on_each_pair's_order": {"agree": 2, "disagree": 0, "too_close_to_tell": 1}}, "r²SCAN against r²SCAN+rVV10": {"on_each_member's_sign": {"agree": 3, "disagree": 0}, "on_each_pair's_order": {"agree": 2, "disagree": 0, "too_close_to_tell": 1}, "mean_difference": 1.07, "mean_absolute_difference_as_percent_of_the_mean_size": 1.6, "mean_absolute_difference_in_changes_between_members_as_percent_of_their_mean_size": 25.0}, "PBEsol against r²SCAN+rVV10": {"on_each_member's_sign": {"agree": 3, "disagree": 0}, "on_each_pair's_order": {"agree": 2, "disagree": 0, "too_close_to_tell": 1}, "mean_difference": -0.433, "mean_absolute_difference_as_percent_of_the_mean_size": 0.6, "mean_absolute_difference_in_changes_between_members_as_percent_of_their_mean_size": 16.7}, "LDA against r²SCAN+rVV10": {"on_each_member's_sign": {"agree": 3, "disagree": 0}, "on_each_pair's_order": {"agree": 2, "disagree": 0, "too_close_to_tell": 1}, "mean_difference": -0.633, "mean_absolute_difference_as_percent_of_the_mean_size": 0.9, "mean_absolute_difference_in_changes_between_members_as_percent_of_their_mean_size": 25.0}}}]}